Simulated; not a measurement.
{"material": "Ag(001) on B-ended ReB₂(0001) (rhenium diboride structure)", "family": "metal films on borides", "design": {"metal": "Ag(001)", "substrate": "ReB2(0001):B"}, "interface": "Ag(001) on B-ended ReB₂(0001) (rhenium diboride structure)", "metal_structure": "fcc", "model": "A clean film on a clean face, at 0 K. It is strained to a common cell with at least six of its atoms to a layer, and never to a smaller one or a multiple of that, even where the two lattices match, so it usually meets the face at many different sites. The work of adhesion is the work to part them, or twice the metal's surface energy if that is less. The contact angle follows from it by the Young–Dupré equation.", "method": "r²SCAN+rVV10 with PAW at 450 eV, in the DFT code. The learned potential PET-MAD searched for the face's reconstruction and the film's placing, and DFT relaxed the lowest that it found, with the ceramic's lower half held and the film's outer layers rigid. There is no dipole correction. Each material's crystal and surface energy, and an insulator's band edges, were calculated once beforehand, and aren't among this design's timed runs.", "check_against_measurements": {"summary": "The work of adhesion was compared with published wetting, mostly read at second hand (Samsonov 1973, Passerone 2006 and 2007, and others). Nearly all is of liquid drops, whose works were divided by 0.78, the median ratio of the liquids' measured tensions to the calculated surface energies. On 18 pairs, changes were 1.21 J/m² off, against 1.36 for predicting none. All 18 were calculated to wet fully, though 13 were measured at over 90°, perhaps on oxidised faces. Each value is then twice the metal's surface energy, whatever the substrate. With one disputed pair, Cu on TiB₂, the method is no better than predicting no change. The height is unchecked. Those pairs are all on TiB₂, ZrB₂ and HfB₂, so the other borides are unchecked, as are films of Sb, Bi and compounds.", "properties": {"work of adhesion": {"bar": "missed, with an error in a change of 1.21 J/m² where at most 0.45 was allowed, and 55% of signs right where 80% were needed", "least_change_taken_as_resolved": "1.3 J/m²"}}}, "warnings": ["This face's ending names its highest atoms, or an ionic crystal's highest cation, which needn't make up its whole outer plane."], "work_of_adhesion_J_per_m2": 1.76, "work_to_part_J_per_m2": 1.76, "work_to_part_before_sides_relax_J_per_m2": 1.78, "work_to_part_by_PET_MAD_J_per_m2": 1.24, "given_back_as_sides_relax_J_per_m2": {"film": 0.01, "ceramic": 0.01}, "contact_angle_degrees": 69, "metal_surface_energy_J_per_m2": 1.29, "ceramic_surface_energy_mean_of_both_faces_J_per_m2": 4.27, "first_layer_above_highest_ceramic_atom_angstrom": 2.24, "first_layer_to_nearest_ceramic_atom": {"Ag–Re": {"least_angstrom": 3.99, "mean_angstrom": 4.12, "film_atoms": 11, "film_atoms_near_the_least": 11, "near_means_within_angstrom": 0.35}, "Ag–B": {"least_angstrom": 2.35, "mean_angstrom": 2.43, "film_atoms": 11, "film_atoms_near_the_least": 11, "near_means_within_angstrom": 0.35}}, "in_the_top_angstrom_of_a_cell_of_the_bare_face": "2 B", "area_angstrom2": 87.2, "film_principal_strains": [0.0054, -0.0502], "angle_as_laid_between_film_shortest_in_plane_bond_and_face_shortest_repeat_degrees": 13.9, "k_mesh": [3, 3, 1], "crystals": ["ReB₂ is indexed in P63/mmc, with a = 2.897 Å, c = 7.457 Å, as DFT relaxed it. It started from the Crystallography Open Database's entry 2310090, which PET-MAD relaxed first."], "structure_relaxed_by_PET_MAD": {"cell_angstrom": [[-4.346, -7.527, 0.0], [10.14, -2.509, 0.0], [0.0, 0.0, 32.327]], "elements": ["Re", "Re", "Re", "Re", "Re", "Re", "Re", "Re", "Re", "Re", "Re", "Re", "B", "B", "B", "B", "B", "B", "B", "B", "B", "B", "B", "B", "B", "B", "B", "B", "B", "B", "B", "B", "B", "B", "B", "B", "Re", "Re", "Re", "Re", "Re", "Re", "Re", "Re", "Re", "Re", "Re", "Re", "B", "B", "B", "B", "B", "B", "B", "B", "B", "B", "B", "B", "B", "B", "B", "B", "B", "B", "B", "B", "B", "B", "B", "B", "Re", "Re", "Re", "Re", "Re", "Re", "Re", "Re", "Re", "Re", "Re", "Re", "B", "B", "B", "B", "B", "B", "B", "B", "B", "B", "B", "B", "B", "B", "B", "B", "B", "B", "B", "B", "B", "B", "B", "B", "Re", "Re", "Re", "Re", "Re", "Re", "Re", "Re", "Re", "Re", "Re", "Re", "B", "B", "B", "B", "B", "B", "B", "B", "B", "B", "B", "B", "B", "B", "B", "B", "B", "B", "B", "B", "B", "B", "B", "B", "Ag", "Ag", "Ag", "Ag", "Ag", "Ag", "Ag", "Ag", "Ag", "Ag", "Ag", "Ag", "Ag", "Ag", "Ag", "Ag", "Ag", "Ag", "Ag", "Ag", "Ag", "Ag", "Ag", "Ag", "Ag", "Ag", "Ag", "Ag", "Ag", "Ag", "Ag", "Ag", "Ag", "Ag", "Ag", "Ag", "Ag", "Ag", "Ag", "Ag", "Ag", "Ag", "Ag", "Ag"], "positions_angstrom": [[2.897, -6.691, 5.5], [-0.0, -6.691, 5.5], [-2.897, -6.691, 5.5], [4.346, -4.182, 5.5], [1.448, -4.182, 5.5], [-1.449, -4.182, 5.5], [5.794, -6.691, 5.5], [5.794, -1.673, 5.5], [2.897, -1.673, 5.5], [-0.0, -1.673, 5.5], [7.243, -4.182, 5.5], [4.346, -9.2, 5.5], [1.449, -5.854, 6.897], [-1.449, -5.854, 6.897], [5.794, -8.364, 6.897], [2.897, -3.345, 6.897], [-0.0, -3.345, 6.897], [7.243, -5.854, 6.897], [4.346, -5.854, 6.897], [-0.0, -8.364, 6.897], [1.449, -0.836, 6.897], [8.692, -3.345, 6.897], [5.794, -3.345, 6.897], [2.897, -8.364, 6.897], [2.897, -6.691, 7.626], [-0.0, -6.691, 7.626], [-2.897, -6.691, 7.626], [4.346, -4.182, 7.626], [1.448, -4.182, 7.626], [-1.449, -4.182, 7.626], [5.794, -6.691, 7.626], [5.794, -1.673, 7.626], [2.897, -1.673, 7.626], [-0.0, -1.673, 7.626], [7.243, -4.182, 7.626], [4.346, -9.2, 7.626], [1.449, -5.854, 9.138], [-1.449, -5.854, 9.138], [5.794, -8.364, 9.138], [2.897, -3.345, 9.138], [-0.0, -3.345, 9.138], [7.243, -5.854, 9.138], [4.346, -5.854, 9.138], [-0.0, -8.364, 9.138], [1.449, -0.836, 9.138], [8.692, -3.345, 9.138], [5.794, -3.345, 9.138], [2.897, -8.364, 9.138], [2.897, -6.691, 10.646], [0.0, -6.691, 10.646], [-2.897, -6.691, 10.646], [4.346, -4.182, 10.646], [1.449, -4.182, 10.646], [-1.449, -4.182, 10.646], [5.794, -6.691, 10.646], [5.794, -1.673, 10.646], [2.897, -1.673, 10.646], [0.0, -1.673, 10.646], [7.243, -4.182, 10.646], [4.346, -9.2, 10.646], [1.449, -5.854, 11.371], [-1.449, -5.854, 11.371], [5.794, -8.364, 11.371], [2.897, -3.345, 11.371], [0.0, -3.345, 11.371], [7.243, -5.854, 11.371], [4.346, -5.854, 11.371], [0.0, -8.364, 11.371], [1.449, -0.836, 11.371], [8.692, -3.345, 11.371], [5.794, -3.345, 11.371], [2.897, -8.364, 11.371], [2.898, -6.691, 12.891], [0.002, -6.692, 12.889], [-2.896, -6.692, 12.889], [4.346, -4.182, 12.891], [1.451, -4.182, 12.891], [-1.447, -4.183, 12.888], [5.795, -6.692, 12.889], [5.795, -1.673, 12.888], [2.898, -1.674, 12.891], [0.002, -1.674, 12.889], [7.244, -4.182, 12.887], [4.347, -9.2, 12.888], [1.448, -5.856, 14.391], [-1.449, -5.858, 14.388], [5.794, -8.366, 14.387], [2.897, -3.346, 14.395], [-0.0, -3.348, 14.39], [7.243, -5.858, 14.386], [4.346, -5.856, 14.393], [-0.001, -8.366, 14.39], [1.448, -0.838, 14.392], [8.692, -3.348, 14.386], [5.794, -3.347, 14.389], [2.897, -8.365, 14.388], [2.898, -6.692, 15.092], [-0.002, -6.694, 15.086], [-2.897, -6.692, 15.087], [4.348, -4.183, 15.09], [1.447, -4.183, 15.092], [-1.45, -4.185, 15.086], [5.796, -6.694, 15.088], [5.795, -1.676, 15.087], [2.897, -1.672, 15.089], [-0.001, -1.675, 15.088], [7.244, -4.186, 15.086], [4.346, -9.203, 15.086], [1.444, -5.861, 16.61], [-1.447, -5.849, 16.607], [5.793, -8.364, 16.606], [2.9, -3.346, 16.618], [-0.004, -3.348, 16.61], [7.241, -5.855, 16.602], [4.353, -5.859, 16.615], [0.006, -8.359, 16.609], [1.442, -0.834, 16.614], [8.693, -3.351, 16.602], [5.798, -3.349, 16.608], [2.899, -8.373, 16.605], [1.457, -7.532, 18.292], [-1.445, -7.54, 18.31], [-4.352, -7.534, 18.337], [2.897, -5.02, 18.232], [-0.003, -5.018, 18.309], [-2.897, -5.029, 18.282], [4.341, -7.529, 18.268], [4.352, -2.511, 18.311], [1.447, -2.515, 18.282], [-1.454, -2.511, 18.287], [5.799, -5.02, 18.305], [7.25, -2.514, 18.271], [-0.002, -6.697, 18.248], [-2.894, -6.702, 18.207], [4.349, -9.204, 18.221], [1.444, -4.184, 18.248], [-1.454, -4.187, 18.231], [5.802, -6.698, 18.274], [2.897, -6.685, 18.23], [2.9, -1.676, 18.192], [-0.004, -1.682, 18.247], [7.245, -4.188, 18.223], [4.35, -4.182, 18.251], [5.801, -1.681, 18.245], [8.966, -7.471, 20.486], [0.787, -7.07, 20.514], [2.92, -5.307, 20.522], [4.898, -7.315, 20.518], [6.88, -9.348, 20.502], [8.829, -11.393, 20.494], [2.777, -9.17, 20.484], [4.829, -11.234, 20.468], [11.156, -5.751, 20.501], [0.6, -10.948, 20.489], [6.955, -5.413, 20.464], [9.042, -5.586, 22.632], [11.014, -7.652, 22.643], [2.984, -3.319, 22.655], [4.957, -5.368, 22.644], [6.938, -7.405, 22.615], [8.905, -9.459, 22.622], [2.852, -7.218, 22.629], [4.835, -9.263, 22.616], [6.814, -11.302, 22.64], [0.738, -9.022, 22.628], [2.72, -11.07, 22.624], [8.977, -7.537, 24.79], [0.812, -7.081, 24.79], [2.919, -5.256, 24.79], [4.895, -7.309, 24.79], [6.87, -9.362, 24.79], [8.846, -11.414, 24.79], [2.788, -9.133, 24.79], [4.763, -11.186, 24.79], [11.084, -5.712, 24.79], [0.681, -10.958, 24.79], [7.002, -5.484, 24.79], [9.043, -5.598, 26.827], [11.018, -7.651, 26.827], [2.985, -3.317, 26.827], [4.961, -5.37, 26.827], [6.936, -7.423, 26.827], [8.911, -9.476, 26.827], [2.854, -7.195, 26.827], [4.829, -9.247, 26.827], [6.804, -11.3, 26.827], [0.746, -9.019, 26.827], [2.722, -11.072, 26.827]]}, "structure_relaxed_by_DFT": {"cell_angstrom": [[-4.346, -7.527, 0.0], [10.14, -2.509, 0.0], [0.0, 0.0, 32.327]], "elements": ["Re", "Re", "Re", "Re", "Re", "Re", "Re", "Re", "Re", "Re", "Re", "Re", "B", "B", "B", "B", "B", "B", "B", "B", "B", "B", "B", "B", "B", "B", "B", "B", "B", "B", "B", "B", "B", "B", "B", "B", "Re", "Re", "Re", "Re", "Re", "Re", "Re", "Re", "Re", "Re", "Re", "Re", "B", "B", "B", "B", "B", "B", "B", "B", "B", "B", "B", "B", "B", "B", "B", "B", "B", "B", "B", "B", "B", "B", "B", "B", "Re", "Re", "Re", "Re", "Re", "Re", "Re", "Re", "Re", "Re", "Re", "Re", "B", "B", "B", "B", "B", "B", "B", "B", "B", "B", "B", "B", "B", "B", "B", "B", "B", "B", "B", "B", "B", "B", "B", "B", "Re", "Re", "Re", "Re", "Re", "Re", "Re", "Re", "Re", "Re", "Re", "Re", "B", "B", "B", "B", "B", "B", "B", "B", "B", "B", "B", "B", "B", "B", "B", "B", "B", "B", "B", "B", "B", "B", "B", "B", "Ag", "Ag", "Ag", "Ag", "Ag", "Ag", "Ag", "Ag", "Ag", "Ag", "Ag", "Ag", "Ag", "Ag", "Ag", "Ag", "Ag", "Ag", "Ag", "Ag", "Ag", "Ag", "Ag", "Ag", "Ag", "Ag", "Ag", "Ag", "Ag", "Ag", "Ag", "Ag", "Ag", "Ag", "Ag", "Ag", "Ag", "Ag", "Ag", "Ag", "Ag", "Ag", "Ag", "Ag"], "positions_angstrom": [[2.897, -6.691, 5.5], [-0.0, -6.691, 5.5], [-2.897, -6.691, 5.5], [4.346, -4.182, 5.5], [1.448, -4.182, 5.5], [-1.449, -4.182, 5.5], [5.794, -6.691, 5.5], [5.794, -1.673, 5.5], [2.897, -1.673, 5.5], [-0.0, -1.673, 5.5], [7.243, -4.182, 5.5], [4.346, -9.2, 5.5], [1.449, -5.854, 6.897], [-1.449, -5.854, 6.897], [5.794, -8.364, 6.897], [2.897, -3.345, 6.897], [-0.0, -3.345, 6.897], [7.243, -5.854, 6.897], [4.346, -5.854, 6.897], [-0.0, -8.364, 6.897], [1.449, -0.836, 6.897], [8.692, -3.345, 6.897], [5.794, -3.345, 6.897], [2.897, -8.364, 6.897], [2.897, -6.691, 7.626], [-0.0, -6.691, 7.626], [-2.897, -6.691, 7.626], [4.346, -4.182, 7.626], [1.448, -4.182, 7.626], [-1.449, -4.182, 7.626], [5.794, -6.691, 7.626], [5.794, -1.673, 7.626], [2.897, -1.673, 7.626], [-0.0, -1.673, 7.626], [7.243, -4.182, 7.626], [4.346, -9.2, 7.626], [1.449, -5.854, 9.138], [-1.449, -5.854, 9.138], [5.794, -8.364, 9.138], [2.897, -3.345, 9.138], [-0.0, -3.345, 9.138], [7.243, -5.854, 9.138], [4.346, -5.854, 9.138], [-0.0, -8.364, 9.138], [1.449, -0.836, 9.138], [8.692, -3.345, 9.138], [5.794, -3.345, 9.138], [2.897, -8.364, 9.138], [2.897, -6.691, 10.646], [0.0, -6.691, 10.646], [-2.897, -6.691, 10.646], [4.346, -4.182, 10.646], [1.449, -4.182, 10.646], [-1.449, -4.182, 10.646], [5.794, -6.691, 10.646], [5.794, -1.673, 10.646], [2.897, -1.673, 10.646], [0.0, -1.673, 10.646], [7.243, -4.182, 10.646], [4.346, -9.2, 10.646], [1.449, -5.854, 11.371], [-1.449, -5.854, 11.371], [5.794, -8.364, 11.371], [2.897, -3.345, 11.371], [0.0, -3.345, 11.371], [7.243, -5.854, 11.371], [4.346, -5.854, 11.371], [0.0, -8.364, 11.371], [1.449, -0.836, 11.371], [8.692, -3.345, 11.371], [5.794, -3.345, 11.371], [2.897, -8.364, 11.371], [2.898, -6.689, 12.872], [0.0, -6.691, 12.871], [-2.897, -6.692, 12.871], [4.345, -4.181, 12.872], [1.45, -4.181, 12.873], [-1.448, -4.182, 12.871], [5.794, -6.691, 12.87], [5.794, -1.672, 12.87], [2.897, -1.672, 12.873], [0.001, -1.673, 12.87], [7.243, -4.182, 12.87], [4.346, -9.199, 12.87], [1.449, -5.853, 14.384], [-1.448, -5.857, 14.382], [5.796, -8.364, 14.38], [2.898, -3.345, 14.389], [0.001, -3.346, 14.381], [7.243, -5.856, 14.377], [4.347, -5.853, 14.384], [0.001, -8.364, 14.383], [1.449, -0.837, 14.386], [8.693, -3.345, 14.377], [5.795, -3.345, 14.379], [2.898, -8.361, 14.381], [2.897, -6.686, 15.075], [-0.0, -6.693, 15.073], [-2.897, -6.692, 15.074], [4.348, -4.18, 15.074], [1.447, -4.18, 15.077], [-1.449, -4.186, 15.07], [5.796, -6.693, 15.072], [5.796, -1.673, 15.072], [2.898, -1.67, 15.077], [-0.002, -1.673, 15.072], [7.245, -4.184, 15.068], [4.346, -9.199, 15.069], [1.444, -5.854, 16.59], [-1.445, -5.854, 16.585], [5.79, -8.365, 16.583], [2.901, -3.344, 16.601], [-0.009, -3.345, 16.585], [7.246, -5.857, 16.575], [4.352, -5.853, 16.593], [0.011, -8.364, 16.587], [1.442, -0.836, 16.594], [8.686, -3.343, 16.576], [5.804, -3.348, 16.581], [2.899, -8.36, 16.583], [1.455, -7.528, 18.269], [-1.447, -7.531, 18.277], [-4.352, -7.526, 18.296], [2.897, -5.015, 18.233], [-0.004, -5.017, 18.283], [-2.898, -5.022, 18.254], [4.344, -7.526, 18.253], [4.354, -2.505, 18.278], [1.445, -2.507, 18.256], [-1.454, -2.508, 18.254], [5.8, -5.017, 18.271], [7.248, -2.51, 18.239], [-0.0, -6.692, 18.222], [-2.897, -6.693, 18.19], [4.346, -9.198, 18.196], [1.442, -4.179, 18.22], [-1.453, -4.182, 18.196], [5.8, -6.692, 18.235], [2.898, -6.682, 18.207], [2.901, -1.671, 18.182], [-0.007, -1.672, 18.214], [7.245, -4.184, 18.183], [4.353, -4.178, 18.217], [5.802, -1.673, 18.218], [8.957, -7.416, 20.521], [0.782, -7.078, 20.541], [2.921, -5.319, 20.561], [4.895, -7.319, 20.546], [6.902, -9.332, 20.526], [8.817, -11.39, 20.528], [2.79, -9.236, 20.524], [4.878, -11.266, 20.518], [11.185, -5.768, 20.538], [0.561, -10.938, 20.532], [6.933, -5.36, 20.525], [9.048, -5.584, 22.65], [11.018, -7.661, 22.645], [2.98, -3.32, 22.663], [4.945, -5.369, 22.648], [6.929, -7.393, 22.62], [8.9, -9.444, 22.624], [2.855, -7.237, 22.629], [4.847, -9.27, 22.616], [6.826, -11.3, 22.644], [0.728, -9.016, 22.632], [2.715, -11.066, 22.654], [8.975, -7.537, 24.768], [0.81, -7.08, 24.768], [2.917, -5.256, 24.768], [4.893, -7.308, 24.768], [6.868, -9.361, 24.768], [8.843, -11.414, 24.768], [2.786, -9.133, 24.768], [4.761, -11.186, 24.768], [11.082, -5.712, 24.768], [0.678, -10.958, 24.768], [7.0, -5.484, 24.768], [9.041, -5.598, 26.805], [11.016, -7.651, 26.805], [2.983, -3.317, 26.805], [4.958, -5.37, 26.805], [6.934, -7.423, 26.805], [8.909, -9.475, 26.805], [2.851, -7.194, 26.805], [4.827, -9.247, 26.805], [6.802, -11.3, 26.805], [0.744, -9.019, 26.805], [2.72, -11.072, 26.805]]}, "run_times": ["search of a film's placings with PET-MAD (188 atoms): 75 s on 16 vCPUs (AMD EPYC).", "r²SCAN+rVV10 relaxation of a slab, 5 runs (44 to 188 atoms): 42 to 709 s each on 16 vCPUs (AMD EPYC)."]}